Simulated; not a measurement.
{"formula": "CaZn(TeO3)2", "space_group": "C2/c", "property": "dielectric response", "method": {"name": "r²SCAN perturbation theory for the field, and r²SCAN+rVV10 finite displacements for the vibrations, at 0 K", "program": "dft", "known_error": "In our tests against measurements, in r²SCAN, electronic permittivities of main-group and closed-shell compounds were typically 4% too high (65 crystals), and static ones under 20 were 4% off (85, mostly measured at room temperature)."}, "notes": ["The indices and the reflectance, at normal incidence, hold well below the gap and above the vibrations, and the polarisability is by Clausius and Mossotti's relation. A single permittivity is a mean over directions, and the single index and the reflectance follow from the mean electronic permittivity. The principal indices are listed lowest first, and the birefringence is their spread.", "Tensors have x along a and y in the plane of a and b, and a Born tensor is that of the atom at its site's listed position, with a row for each direction of the field. An element's sites are numbered in the structure's order.", "The listed frequencies are harmonic, at Γ and transverse, with each degenerate set given once. Stability away from Γ wasn't calculated.", "The values leave out spin–orbit coupling.", "The remaining notes are on the crystal's structure and ground state.", "The gap in r²SCAN+rVV10 is typically 20 to 30% too narrow, by our tests."], "structure": {"cell": {"a": 8.613, "b": 13.644, "c": 5.803, "beta": 98.61}, "sites": [["Ca", "4e", 0, 0.1579, 0.25], ["Zn", "4e", 0, 0.7512, 0.25], ["Te", "8f", 0.2032, 0.4076, 0.1658], ["O", "8f", 0.0831, 0.2975, 0.0477], ["O", "8f", 0.1528, 0.1621, 0.6237], ["O", "8f", 0.1817, 0.0714, 0.0746]], "relaxed_in": "r²SCAN+rVV10", "starting_structure": "a calculated one from the Alexandria database"}, "values": {"static_permittivity": 8.98, "electronic_permittivity": 3.42, "ionic_permittivity": 5.56, "refractive_index": 1.85, "principal_refractive_indices": [1.804, 1.849, 1.897], "birefringence": 0.093, "reflectance_below_the_gap": 0.089, "electronic_polarisability_Å3_per_formula_unit": 18.0, "static_permittivity_tensor": [[9.58, 0, 0.98], [0, 10.1, 0], [0.98, 0, 7.32]], "electronic_permittivity_tensor": [[3.37, 0, 0.16], [0, 3.42, 0], [0.16, 0, 3.49]], "born_charges_e": [{"site": "Ca", "mean": 2.7, "tensor": [[2.73, 0, -0.17], [0, 2.36, 0], [-0.2, 0, 3.0]]}, {"site": "Zn", "mean": 2.18, "tensor": [[2.26, 0, 0.26], [0, 2.12, 0], [0.53, 0, 2.14]]}, {"site": "Te", "mean": 3.04, "tensor": [[2.71, 0.61, 0.36], [0.86, 3.27, -0.02], [0.15, 0.45, 3.14]]}, {"site": "O1", "mean": -1.87, "tensor": [[-1.62, -1.02, -0.43], [-0.62, -2.35, -0.72], [-0.26, -0.78, -1.65]]}, {"site": "O2", "mean": -1.82, "tensor": [[-1.9, 0.79, -0.56], [0.66, -1.55, 0.26], [-0.86, 0.53, -2.0]]}, {"site": "O3", "mean": -1.79, "tensor": [[-1.69, 0.35, 0.59], [-0.17, -1.62, 0.88], [0.8, 0.32, -2.06]]}], "infrared_active_frequencies_cm-1": [82, 93, 105, 114, 117, 128, 139, 169, 198, 220, 222, 242, 249, 264, 278, 305, 307, 409, 412, 428, 452, 684, 695, 725, 782, 796, 798], "permittivity_that_each_adds": [0.24, 0.74, 0.68, 0.18, 0.12, 0.02, 0.56, 0.02, 0.05, 0.61, 0.1, 0.19, 0.13, 0.44, 0.22, 0.09, 0.07, 0.08, 0.19, 0.01, 0.06, 0.38, 0.16, 0.16, 0.04, 0.0, 0.01], "other_optical_frequencies_cm-1": [41, 61, 71, 72, 80, 103, 109, 125, 137, 143, 152, 203, 205, 227, 235, 285, 295, 311, 328, 334, 398, 430, 431, 434, 681, 700, 737, 742, 779, 810], "highest_polar_longitudinal_frequency_cm-1": 812}, "ground_state": {"method": "r²SCAN+rVV10", "program": "dft", "energy_above_hull_meV_per_atom": 77, "magnetic_order": "none"}, "notes_on_the_results": {"notes": ["Light that passes straight through the layers has indices of 1.804 and 1.897, which differ by 0.093.", "For a field straight across the layers the static permittivity is 10.1. Of the 5.56 that the ions add to the mean permittivity, 0.74 comes from the vibration at 93 cm⁻¹ (kinetic energy 55% Te, 29% O and 15% Zn), 0.68 from that at 105 cm⁻¹ (72% O and 26% Zn) and 0.61 from that at 220 cm⁻¹ (66% Ca and 20% O). The lowest vibration that adds 0.1 or more is at 82 cm⁻¹ (57% Te, 28% O and 13% Zn), and adds 0.24. The polar vibrations' mean frequency, weighted by what each adds and taken over inverse squares, is 143 cm⁻¹.", "The lowest optical vibration's kinetic energy is 38% O, 36% Zn and 17% Te, and the highest one's 94% O.", "The structure's symmetry forbids piezoelectricity."]}, "run_times": {"this_property": ["r²SCAN+rVV10 finite-difference Γ-point phonons with their ground state (20 atoms, 24 k-points): 3.0 min on 16 vCPUs (Intel Xeon).", "r²SCAN DFPT permittivity and Born charges with their ground state (20 atoms, 24 k-points, further k-points of its own for the field's response): 15 s on 16 vCPUs (AMD EPYC).", "Together these used 51 vCPU-minutes."]}}